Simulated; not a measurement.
{"formula": "ScMgHfAg", "space_group": "P4mm", "property": "orbital make-up of the electronic states", "method": {"name": "r²SCAN, with Löwdin's projections of the states", "program": "our DFT code", "known_error": "In our tests on 61 crystals, our DFT code and VASP agreed within 0.05 eV on a centre and 1 point on a share nine times in ten, but another choice of orbitals often changes a share by 10 to 60% of itself, and typically moves a centre by 0.1 eV, or by 0.3 for an early metal's d and 0.7 for a metal's p."}, "notes": ["Our DFT code projects the states on free atoms' orbitals, made orthogonal by Löwdin's method, and our own script averages over energy, so counts and shares are approximate.", "A shell's centre is the mean energy of the middle 80% of its filled states, over all its element's atoms, and its marks are the means around their 10% and 90% points. Its count includes its share of the bonds, so a formally empty shell has one too.", "Energies are from the Fermi level, and states are counted down to −12 eV, or −17 for Sc 3d and Hf 5d. A shell may have gaps between its marks, so its centre is a mean and needn't be a level. Weight in a distant band can pull a mark far out, and the centre too.", "Densities of states are of both spins, and are converged to about 5%, except beside narrow peaks and in dips. Those at the Fermi level are averaged over about 0.1 eV, so beside a steep edge they take in its tail.", "The rest of the states lies in shells that aren't named, such as most elements' outer s, or in no orbital, as between the atoms. Most metals' empty p shells aren't projected on, so their neighbours' counts and shares take in part of that weight.", "The d shell of Sc is wide enough to take in part of the neighbours' states, so its weight in the filled states and at the Fermi level can be too high.", "These states are calculated without spin–orbit coupling, which would split Hf 5d."], "structure": {"cell": {"a": 3.136, "c": 8.474}, "sites": [["Sc", "1a", 0, 0, 0], ["Mg", "1a", 0, 0, 0.4632], ["Hf", "1b", 0.5, 0.5, 0.7408], ["Ag", "1b", 0.5, 0.5, 0.243]], "relaxed_in": "r²SCAN", "starting_structure": "a calculated one from the Alexandria database"}, "values": {"filled_shells": {"Sc 3d": {"electrons_per_atom": 1.9, "centre_eV": -0.96, "lower_mark_eV": -3.5, "upper_mark_eV": -0.2}, "Hf 5d": {"electrons_per_atom": 3.3, "centre_eV": -0.99, "lower_mark_eV": -2.5, "upper_mark_eV": -0.2}, "Ag 4d": {"electrons_per_atom": 9.8, "centre_eV": -5.06, "lower_mark_eV": -5.6, "upper_mark_eV": -4.3}}, "states_at_the_fermi_level_per_eV_per_atom": 0.74, "mean_states_per_eV_per_atom_in_ranges_from_the_fermi_level": {"−1.5 to 0 eV": 0.88, "−0.3 to 0 eV": 1.32, "0 to 0.3 eV": 0.46, "0 to 1.5 eV": 0.61}, "shares_at_the_fermi_level_percent": {"Hf 5d": 40, "Sc 3d": 31, "Ag 4d": 1, "the rest": 27}, "states_at_the_fermi_level_per_eV_per_atom_of_its_element": {"Sc 3d": 0.92, "Hf 5d": 1.19, "Ag 4d": 0.035}}, "ground_state": {"method": "r²SCAN", "program": "our DFT code", "energy_above_hull_meV_per_atom": 57, "magnetic_order": "none"}, "notes_on_the_results": {"notes": ["Within 1.5 eV of the Fermi level the density of states, per eV and atom and averaged over about 0.1 eV, is highest (1.59) at −0.25 eV. It stays above half of that from −0.83 to −0.03 eV. Within 1.5 eV of the Fermi level it is lowest (0.34) at +0.25 eV."]}, "run_times": {"this_property": ["Our DFT code, r²SCAN single point with density of states (4 atoms, 605 k-points, 3,528-point k-mesh for the density of states): 36 s on 4 vCPUs (AMD EPYC)."]}}